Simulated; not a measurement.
{"formula": "Ag14GaSn", "space_group": "Amm2", "property": "plasma frequency and Fermi velocity", "method": {"name": "r²SCAN", "program": "The DFT code and BoltzTraP2 26.3.1", "known_error": "In our tests on 28 metals, its plasma frequencies missed the measured ones by 13% in the median and were mostly too high, most of all in the magnets Fe and FeSn, at 1.7 and 2.6 times the measured."}, "notes": ["BoltzTraP2 interpolated the bands from 12429 irreducible k-points. The sums over the Fermi surface are at 300 K, without spin–orbit coupling. The plasma frequency is Drude's, unscreened. All electrons are taken to have one mean free path λ, which isn't calculated. Correlations that make electrons heavier are left out.", "The remaining notes are on the crystal's structure and ground state.", "r²SCAN puts grey tin, the reference for Sn, about 0.1 eV per atom too far below white tin, the metal (against the real difference in Mehl et al., arXiv:2010.07168). So a metal's formation energy can be about 0.1 eV too high for each Sn atom, as our fit to measured intermetallics also finds, with a wide scatter. That changes its energy above the hull only where elemental Sn is a competing phase."], "values": {"plasma_frequency_eV": 6.58, "rms_fermi_velocity_1e5_m_per_s": 10.0, "resistivity_times_mean_free_path_1e-16_ohm_m2": 12.3, "lowest_plasma_frequency_eV": 6.05, "highest_plasma_frequency_eV": 6.88, "resistivity_times_mean_free_path_along_best_axis_1e-16_ohm_m2": 10.8, "resistivity_times_mean_free_path_along_worst_axis_1e-16_ohm_m2": 14.1}, "structure": {"cell": {"a": 9.506, "b": 5.876, "c": 10.105}, "sites": [["Ag", "2a", 0, 0, 0], ["Ag", "2a", 0, 0, 0.5005], ["Ag", "4c", 0.2452, 0, 0.1667], ["Ag", "4c", 0.2507, 0, 0.6685], ["Ag", "4d", 0, 0.2488, 0.7497], ["Ag", "4e", 0.5, 0.2482, 0.0816], ["Ag", "8f", 0.2468, 0.247, 0.9183], ["Ga", "2b", 0.5, 0, 0.8304], ["Sn", "2b", 0.5, 0, 0.3326]], "relaxed_in": "r²SCAN", "starting_structure": "a calculated one from the Alexandria database"}, "ground_state": {"method": "r²SCAN", "program": "dft", "energy_above_hull_meV_per_atom": 25, "magnetic_order": "none"}, "notes_on_the_results": {"notes": ["The plasma frequency is 6.88 eV along b, 6.79 along a and 6.05 along c, with a root mean square of 6.58. On their own k-mesh, these sums have 0.29 states per eV and atom at the Fermi level.", "The resistivity times λ is 10.8 × 10⁻¹⁶ Ω m² along b, 12.5 along a and 14.1 along c, with a harmonic mean of 12.3."]}, "run_times": {"this_property": ["r²SCAN single point with band energies, 50 runs (16 atoms, 180 k-points): from 26 s (bands at 60 k-points) to 3.9 min (bands at 556 k-points) on 16 vCPUs, summing to 1.8 h.", "BoltzTraP2, band interpolation and Boltzmann transport, 5 runs (16 atoms, 5 bands): from 9 s (60 irreducible k-points) to 44 s (2,288 irreducible k-points) on 4 vCPUs (AMD EPYC), summing to 1.8 min.", "BoltzTraP2, band interpolation and Boltzmann transport, 2 runs (16 atoms, 5 bands): 2.1 min (6,118 irreducible k-points) and 9.3 min (12,429 irreducible k-points) on 32 vCPUs.", "Together these used 35 vCPU-hours."]}}